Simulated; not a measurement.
{"formula": "Mn2Au3", "space_group": "C2/m", "property": "orbital make-up of the electronic states", "method": {"name": "r²SCAN, with Löwdin's projections of the states", "program": "our DFT code", "known_error": "In our tests on 61 crystals, our DFT code and VASP agreed within 0.05 eV on a centre and 1 point on a share nine times in ten, but another choice of orbitals often changes a share by 10 to 60% of itself, and typically moves a centre by 0.1 eV, or by 0.3 for an early metal's d and 0.7 for a metal's p."}, "notes": ["Our DFT code projects the states on free atoms' orbitals, made orthogonal by Löwdin's method, and our own script averages over energy, so counts and shares are approximate.", "A shell's centre is the mean energy of the middle 80% of its filled states, over all its element's atoms, and its marks are the means around their 10% and 90% points. Its count includes its share of the bonds, so a formally empty shell has one too.", "Energies are from the Fermi level, and states are counted down to −12 eV. A shell may have gaps between its marks, so its centre is a mean and needn't be a level. Weight in a distant band can pull a mark far out, and the centre too.", "Densities of states are of both spins, and are converged to about 5%, except beside narrow peaks and in dips. Those at the Fermi level are averaged over about 0.1 eV, so beside a steep edge they take in its tail.", "These states are calculated without spin–orbit coupling, which would split Au 5d.", "The remaining notes are on the crystal's structure and ground state.", "r²SCAN can give a metal moments that are too large, or that the real one lacks, and can choose the wrong order.", "r²SCAN's large moments on Mn made several metals' volumes over 5% too large in our tests."], "caution": "Some of these results are doubtful; see the notes after them.", "structure": {"cell": {"a": 9.04, "b": 3.937, "c": 6.364, "beta": 133.37}, "sites": [["Mn", "4i", 0.4061, 0, 0.2041], ["Au", "2a", 0, 0, 0], ["Au", "4i", 0.199, 0, 0.6126]], "relaxed_in": "r²SCAN", "starting_structure": "a calculated one from the Alexandria database"}, "values": {"filled_shells": {"Mn 3d": {"electrons_per_atom": 5.5, "centre_eV": -3.5, "lower_mark_eV": -5.6, "upper_mark_eV": -1.9}, "Au 5d": {"electrons_per_atom": 9.7, "centre_eV": -4.96, "lower_mark_eV": -6.6, "upper_mark_eV": -2.9}}, "states_at_the_fermi_level_per_eV_per_atom": 0.29, "mean_states_per_eV_per_atom_in_ranges_from_the_fermi_level": {"−1.5 to 0 eV": 0.35, "−0.3 to 0 eV": 0.31, "0 to 0.3 eV": 0.25, "0 to 1.5 eV": 0.48}, "shares_at_the_fermi_level_percent": {"Mn 3d": 38, "Au 5d": 9, "the rest": 53}, "states_at_the_fermi_level_per_eV_per_atom_of_its_element": {"Mn 3d": 0.28, "Au 5d": 0.044}}, "ground_state": {"method": "r²SCAN", "program": "our DFT code", "energy_above_hull_meV_per_atom": 11, "magnetic_order": "antiferromagnetic"}, "notes_on_the_results": {"notes": ["Within 1.5 eV of the Fermi level the density of states, per eV and atom and averaged over about 0.1 eV, is highest (1.21) at the upper end of that range. Within 1.5 eV of the Fermi level it is lowest (0.21) at +0.50 eV.", "The rest of the states lies in shells that aren't named, such as most elements' outer s, or in no orbital, as between the atoms. At the Fermi level it is so large that the named shells are a poor description. Most metals' empty p shells aren't projected on, so their neighbours' counts and shares take in part of that weight.", "The remaining notes are on the crystal's structure and ground state.", "The crystal lies 11 meV per atom above another structure of this formula, one from Alexandria in space group I4/mmm."]}, "run_times": {"this_property": ["Our DFT code, r²SCAN single point with density of states (5 atoms, 11×11×11 k-mesh, 19×19×19 k-mesh for the density of states, spin-polarised): 3.6 min on 16 vCPUs (Intel Xeon)."]}}